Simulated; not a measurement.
{"formula": "KV2O4(IO3)3", "space_group": "Ima2", "property": "the gap and the moments in a hybrid functional", "method": {"name": "a hybrid functional, starting from the crystal as relaxed in r²SCAN", "program": "dft", "settings": {"hybrid": "r2SCAN0"}, "run_in": "r²SCAN0", "as_run": ["The DFT code calculated the crystal as relaxed in r²SCAN, with no atom moved, in r²SCAN0, which has 25% exact exchange at every range, with the rest of exchange and correlation from r²SCAN."], "in_general": "Bands and any moments are made self-consistent in the hybrid from the ground state's magnetic order, with atoms held and without spin–orbit coupling. The less a crystal screens, the more exact exchange it needs. In our tests against 125 nonmagnetic solids' measured gaps, HSE06 was mostly nearer where PBE0 gave under 5 eV, which averaged 0.5 too wide. PBE0 was nearer above. Beyond 6.5 eV both fell short. The DFT code gives the levels and the moments, and our own scripts find the band edges among them."}, "notes": ["The DFT code calculated the crystal as relaxed in r²SCAN, with no atom moved, in r²SCAN0, which has 25% exact exchange at every range, with the rest of exchange and correlation from r²SCAN."], "values": {"band_gap_by_r²SCAN0_in_eV": 3.71}, "structure": {"cell": {"a": 13.806, "b": 10.267, "c": 8.093}, "sites": [["K", "4b", 0.25, 0.1064, 0.0047], ["V", "8c", 0.129, 0.017, 0.4594], ["I", "4b", 0.25, 0.7199, 0.2141], ["I", "8c", 0.0113, 0.2457, 0.2268], ["O", "4a", 0, 0, 0.5043], ["O", "4b", 0.25, 0.5191, 0.8795], ["O", "4b", 0.25, 0.6525, 0.4179], ["O", "8c", 0.0408, 0.1581, 0.9037], ["O", "8c", 0.1005, 0.11, 0.2551], ["O", "8c", 0.0973, 0.6597, 0.7982], ["O", "8c", 0.1496, 0.6175, 0.1309], ["O", "8c", 0.1531, 0.141, 0.5743]], "relaxed_in": "r²SCAN", "starting_structure": "a measured one from the Crystallography Open Database"}, "notes_on_the_results": {"notes": ["Band gap (r²SCAN0): 3.71 eV, indirect, from a point near k = (0.83, 0, 0) to the zone-boundary point k = (1, 0, 0). At their nearest, the two edges' k-points lie 0.08 Å⁻¹ apart. The least direct gap is 3.72 eV, at the zone-boundary point k = (1, 0, 0). r²SCAN's own gap is 1.85 eV, and direct. Here k is in the reciprocal axes of the conventional cell."]}, "run_times": {"this_calculation": ["r²SCAN0 single point with band energies (38 atoms, 3×3×3 k-mesh, bands at 6 k-points): 78 s on 32 vCPUs (AMD EPYC)."]}}